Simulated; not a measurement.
{"formula": "Ba2Fe2P2N", "space_group": "C2/m", "property": "magnetic ordering temperature, exchange couplings and magnons", "method": {"name": "r²SCAN linear response, with a classical Monte Carlo", "program": "The DFT code and UppASD 6.0.2", "known_error": "On insulators it came within a fifth of the measured ordering temperature for 10 of 16 in our first test, but within a quarter for only 3 of 11 in a second, where it gave 0.5 to 5 times the measured one."}, "notes": ["These values belong to the calculated collinear order, which may well not be the real one, and another order would have others.", "The spins are turned slightly, with all the electrons free to relax, and the energy is mapped on E = −Σ J e·e over pairs of unit vectors, so a positive J favours parallel spins.", "The response is on a k-mesh of 54 points, with 292 empty bands and a smearing of 0.05 eV.", "The model leaves out anisotropy, which can hold a collinear order against a small gain.", "The Curie–Weiss temperature is much rougher than an ordering temperature, and can have the wrong sign where couplings compete.", "A coupling's neighbours are the number of such pairs that an atom of its first site has, on average.", "With the same couplings, quantum spins S would have mean-field and Curie–Weiss temperatures (S + 1)/S times as large as these classical ones.", "For Cr, Mn, Fe and Ni, r²SCAN's couplings are about 1.1 to 1.7 times too strong (judging by Alaei et al., arXiv:2504.15764). Classical spins order too low, which partly hides that in the temperature.", "The remaining notes are on the crystal's structure and ground state.", "r²SCAN's large moments can open a gap in a chalcogenide or pnictide of Fe, Co or Ni that is really a metal, as FeSe is, though a real gap may also be over twice as wide.", "r²SCAN can choose the wrong magnetic order, or give one to a crystal that really has none."], "caution": "Some of these results are doubtful; see the notes after them.", "values": {"neel_temperature_K": null, "mean_field_temperature_K": null, "curie_weiss_temperature_K": -1530, "model_keeps_the_order": false, "magnon_bandwidth_meV": null, "mean_spins_with_what_they_induce_μB": {"Fe": 3.32}, "chief_couplings": [{"pair": "Fe–Fe", "distance_Å": 3.03, "neighbours": 1, "spins": "opposed", "J_meV": -133.8}, {"pair": "Fe–Fe", "distance_Å": 3.03, "neighbours": 1, "spins": "parallel", "J_meV": 53.2}, {"pair": "Fe–Fe", "distance_Å": 3.7, "neighbours": 1, "spins": "opposed", "J_meV": -238.6}, {"pair": "Fe–Fe", "distance_Å": 3.99, "neighbours": 2, "spins": "opposed", "J_meV": -38.4}, {"pair": "Fe–Fe", "distance_Å": 5.44, "neighbours": 2, "spins": "parallel", "J_meV": 8.5}, {"pair": "Fe–Fe", "distance_Å": 6.06, "neighbours": 2, "spins": "opposed", "J_meV": 3.8}, {"pair": "Fe–Fe", "distance_Å": 6.06, "neighbours": 2, "spins": "parallel", "J_meV": 1.1}, {"pair": "Fe–Fe", "distance_Å": 6.41, "neighbours": 1, "spins": "opposed", "J_meV": -8.1}, {"pair": "Fe–Fe", "distance_Å": 6.41, "neighbours": 1, "spins": "parallel", "J_meV": 0.5}, {"pair": "Fe–Fe", "distance_Å": 6.74, "neighbours": 1, "spins": "opposed", "J_meV": -8.0}]}, "structure": {"cell": {"a": 11.454, "b": 3.992, "c": 7.459, "beta": 122.07}, "sites": [["Ba", "4i", 0.447, 0, 0.6922], ["Fe", "4i", 0.1799, 0, 0.0649], ["P", "4i", 0.2002, 0, 0.7648], ["N", "2a", 0, 0, 0]], "relaxed_in": "r²SCAN", "starting_structure": "a calculated one from the Alexandria database"}, "ground_state": {"method": "r²SCAN", "program": "dft", "energy_above_hull_meV_per_atom": 0, "magnetic_order": "antiferromagnetic"}, "notes_on_the_results": {"notes": ["In this calculation it is an insulator, with a gap of 0.47 eV. That is judged on a k-mesh, between whose points so narrow a gap may close.", "All of one atom's couplings add up to: Fe +527 meV. In such a sum each counts as positive where it favours this order. The model fades them out between 7 and 14 Å, and each sum is of the faded ones, though the chief couplings are given whole. Pairs that the crystal's symmetry relates have different couplings in this order, which no Heisenberg model on a rigid lattice would give. One cause may be that the order strains the cell, so that the pairs' lengths differ from those listed by up to 0.05 Å. The couplings are therefore averaged for all but the magnons, and then add up to: Fe +340 meV. In the model, parallel spins lie 367 meV per spin above this order, with the structure held.", "Cooled in UppASD, the model ends in a spiral or canted state, 4.4 meV per spin below this order. That gain is 2.5% of the cooled state's energy. In that state the Fe–Fe pairs at 3.03 Å that are parallel in this order have a mean cosine of −0.22, and the Fe–Fe pairs at 3.03 Å that are opposed in this order have a mean cosine of −0.22.", "In a classical Monte Carlo (UppASD) the cooled state orders at 324 K, against 1350 K in mean field. Since that state isn't the collinear order that was calculated, neither of its temperatures is given as a value. Couplings from small turns may not hold so far from the calculated order, so they suggest only that turning some spins would lower it.", "The remaining notes are on the crystal's structure and ground state.", "In its magnetic order, a distortion shifts atoms by up to 0.03 Å, which is averaged out in the structure that is given."]}, "run_times": {"this_property": ["r²SCAN single point (28 atoms, 30 k-points, spin-polarised, light settings): 11 s on 16 vCPUs (AMD EPYC).", "r²SCAN single point with exchange couplings (28 atoms, 54 k-points, spin-polarised): 21 min on 16 vCPUs (AMD EPYC).", "UppASD, classical Heisenberg Monte Carlo temperature scan with the model's ground state and spin waves (8 spins and 632 couplings per cell, supercells of some thousands of spins): 33 s on 16 vCPUs (AMD EPYC).", "Together these used 5.7 vCPU-hours."]}}